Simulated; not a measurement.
{"formula": "HfP2S6", "space_group": "P4_2/m", "property": "phonon spectrum", "method": {"name": "harmonic phonons by finite displacements in r²SCAN", "program": "The DFT code for the forces and phonopy 4.13 for the interpolation, with our own scripts for the force constants and sums", "known_error": "In our tests of r²SCAN on insulators without moments, the highest optical frequency at Γ, without any longitudinal shift, was typically 1.3% from the measured one (91 crystals) and the entropy at 298 K 1.2% (62), with nine in ten within about 6 and 4%, but one soft polar mode was 30% too low."}, "notes": ["The force constants are from frozen waves at 6 distinct wavevectors, on a superlattice that is at least 13 Å across.", "The LO–TO splitting is from Born charges and ε∞ found by perturbation theory with r²SCAN.", "The sums over the modes are given whether or not the crystal survives to each temperature, and leave out anharmonicity and thermal expansion.", "An instability between the calculated wavevectors could be missed, as could a weak one to a uniform strain.", "The Debye temperature is that of a Debye spectrum with the same mean frequency, and can lie far from the usual one, which rests on the sound waves.", "The dispersion's lines are in the reciprocal axes of the conventional cell, and run from Γ up to the wave that doubles the primitive cell. A point with * is interpolated, which is least sure for the lowest branches, and can make a real mode imaginary. At ζ = 0 the longitudinal modes have their shift for that direction.", "The values leave out spin–orbit coupling.", "The remaining notes are on the crystal's structure and ground state.", "The gap in r²SCAN is typically 20 to 30% too narrow, by our tests."], "caution": "The crystal's structure or ground state is in some doubt; see the notes after the results.", "values": {"has_imaginary_modes": false, "highest_frequency_cm-1": 634, "optical_frequencies_at_gamma_cm-1": [47, 47, 84, 84, 92, 92, 96, 107, 109, 126, 132, 132, 143, 153, 153, 155, 155, 161, 165, 180, 185, 188, 229, 237, 241, 253, 253, 253, 253, 259, 266, 266, 285, 285, 298, 300, 306, 385, 389, 465, 465, 547, 552, 591, 595, 595, 601, 602, 605, 605, 634], "frequencies_at_zone_boundary_cm-1": {"X": [29, 38, 46, 49, 52, 64, 87, 92, 92, 103, 104, 118, 119, 121, 125, 143, 152, 152, 154, 158, 162, 166, 183, 198, 206, 211, 223, 239, 252, 254, 255, 255, 259, 266, 266, 285, 298, 299, 308, 314, 387, 395, 465, 472, 549, 552, 592, 596, 599, 601, 602, 603, 615, 625], "R": [31, 35, 53, 61, 71, 73, 75, 87, 97, 99, 112, 115, 128, 129, 135, 138, 152, 156, 156, 158, 161, 163, 182, 197, 203, 217, 218, 237, 250, 252, 257, 259, 259, 262, 271, 277, 284, 305, 309, 312, 387, 395, 465, 467, 550, 552, 595, 595, 596, 596, 608, 612, 618, 620], "Z": [33, 33, 41, 41, 81, 81, 86, 86, 94, 94, 111, 111, 132, 132, 144, 144, 145, 145, 155, 155, 164, 164, 182, 182, 211, 211, 239, 239, 250, 250, 256, 256, 262, 262, 283, 283, 284, 284, 309, 309, 387, 387, 465, 465, 550, 550, 593, 593, 595, 595, 606, 606, 632, 632], "M": [45, 47, 47, 53, 66, 66, 75, 89, 98, 98, 98, 113, 125, 125, 134, 134, 138, 156, 157, 157, 164, 170, 199, 199, 209, 213, 224, 224, 245, 247, 255, 255, 259, 259, 274, 288, 298, 307, 307, 317, 395, 395, 462, 474, 552, 552, 593, 599, 599, 603, 606, 610, 610, 617], "A": [50, 50, 63, 63, 72, 72, 76, 76, 100, 100, 108, 108, 118, 118, 145, 145, 152, 152, 157, 157, 165, 165, 197, 197, 209, 209, 218, 218, 247, 247, 259, 259, 259, 259, 271, 271, 303, 303, 310, 310, 395, 395, 466, 466, 552, 552, 597, 597, 597, 597, 611, 611, 615, 615]}, "dispersion_cm-1": {"(ζ, 0, 0)": {"ζ = 0": [0, 0, 0, 47, 47, 84, 84, 92, 92, 96, 107, 109, 126, 132, 135, 143, 153, 153, 155, 158, 161, 165, 180, 185, 188, 229, 237, 241, 253, 253, 253, 255, 259, 266, 266, 285, 297, 300, 306, 314, 385, 389, 465, 474, 547, 551, 591, 595, 598, 601, 602, 605, 605, 634], "ζ = 1/4*": [16, 25, 39, 47, 48, 76, 88, 89, 93, 99, 105, 112, 123, 125, 137, 139, 148, 153, 154, 158, 163, 167, 182, 189, 197, 227, 227, 239, 253, 253, 255, 255, 259, 266, 266, 285, 298, 299, 307, 315, 387, 392, 465, 473, 549, 552, 592, 595, 598, 601, 602, 604, 609, 631], "ζ = 1/2": [29, 38, 46, 49, 52, 64, 87, 92, 92, 103, 104, 118, 119, 121, 125, 143, 152, 152, 154, 158, 162, 166, 183, 198, 206, 211, 223, 239, 252, 254, 255, 255, 259, 266, 266, 285, 298, 299, 308, 314, 387, 395, 465, 472, 549, 552, 592, 596, 599, 601, 602, 603, 615, 625]}, "(ζ, ζ, 0)": {"ζ = 0": [0, 0, 0, 47, 47, 84, 84, 92, 92, 96, 107, 109, 126, 132, 135, 143, 153, 153, 155, 158, 161, 165, 180, 185, 188, 229, 237, 241, 253, 253, 253, 255, 259, 266, 266, 285, 297, 300, 306, 314, 385, 389, 465, 474, 547, 551, 591, 595, 598, 601, 602, 605, 605, 634], "ζ = 1/4*": [32, 37, 47, 47, 49, 76, 84, 89, 93, 99, 102, 113, 120, 129, 131, 135, 148, 152, 157, 159, 163, 166, 187, 190, 205, 225, 226, 227, 251, 253, 255, 256, 259, 261, 270, 287, 299, 301, 306, 316, 390, 392, 464, 473, 550, 552, 592, 596, 598, 602, 602, 607, 608, 627], "ζ = 1/2": [45, 47, 47, 53, 66, 66, 75, 89, 98, 98, 98, 113, 125, 125, 134, 134, 138, 156, 157, 157, 164, 170, 199, 199, 209, 213, 224, 224, 245, 247, 255, 255, 259, 259, 274, 288, 298, 307, 307, 317, 395, 395, 462, 474, 552, 552, 593, 599, 599, 603, 606, 610, 610, 617]}, "(0, 0, ζ)": {"ζ = 0": [0, 0, 0, 47, 47, 84, 84, 92, 92, 96, 107, 122, 132, 132, 138, 143, 153, 153, 155, 155, 161, 165, 180, 185, 188, 229, 237, 241, 253, 253, 253, 253, 266, 266, 280, 285, 285, 297, 300, 306, 385, 389, 465, 465, 547, 551, 591, 595, 595, 601, 605, 605, 630, 634], "ζ = 1/4*": [19, 19, 47, 48, 48, 83, 83, 94, 94, 96, 105, 119, 132, 132, 137, 147, 147, 148, 157, 160, 161, 161, 180, 184, 195, 224, 237, 240, 251, 251, 255, 255, 264, 264, 280, 284, 284, 290, 306, 308, 386, 389, 465, 465, 548, 551, 592, 594, 594, 599, 606, 606, 631, 634], "ζ = 1/2": [33, 33, 41, 41, 81, 81, 86, 86, 94, 94, 111, 111, 132, 132, 144, 144, 145, 145, 155, 155, 164, 164, 182, 182, 211, 211, 239, 239, 250, 250, 256, 256, 262, 262, 283, 283, 284, 284, 309, 309, 387, 387, 465, 465, 550, 550, 593, 593, 595, 595, 606, 606, 632, 632]}}, "density_of_states": {"bin_width_cm-1": 40, "percent_of_modes": [3, 9, 11, 15, 8, 7, 14, 9, 0, 4, 0, 4, 0, 4, 7, 8]}, "mean_frequency_cm-1": 270, "mean_frequency_by_element_cm-1": {"Hf": 105, "P": 413, "S": 250}, "debye_temperature_of_the_mean_frequency_K": 518, "widest_gap_cm-1": 73, "branch_groups": [{"branches": 22, "range_cm-1": [0, 170], "kinetic_energy_percent": {"S": 66, "Hf": 24, "P": 10}}, {"branches": 18, "range_cm-1": [180, 317], "kinetic_energy_percent": {"S": 81, "P": 15}}, {"branches": 2, "range_cm-1": [385, 395], "kinetic_energy_percent": {"S": 75, "P": 25}}, {"branches": 2, "range_cm-1": [462, 474], "kinetic_energy_percent": {"S": 81, "P": 19}}, {"branches": 2, "range_cm-1": [547, 552], "kinetic_energy_percent": {"P": 68, "S": 32}}, {"branches": 8, "range_cm-1": [591, 634], "kinetic_energy_percent": {"P": 60, "S": 40}}], "zero_point_energy_meV_per_atom": 50.2, "vibrational_free_energy_meV_per_atom": {"50 K": 50, "100 K": 46, "200 K": 32, "298 K": 8, "600 K": -104, "1000 K": -310}, "vibrational_entropy_J_per_K_mol_atoms": {"50 K": 3.2, "100 K": 9.0, "200 K": 19.3, "298 K": 27.2, "600 K": 43.0, "1000 K": 55.3}, "isochoric_heat_capacity_J_per_K_mol_atoms": {"50 K": 5.5, "100 K": 11.6, "200 K": 18.0, "298 K": 21.0, "600 K": 23.8, "1000 K": 24.5}, "isochoric_specific_heat_at_298_K_J_per_g_K": 0.436, "mean_on_site_force_constant_N_per_m": {"Hf": 171, "P": 386, "S": 163}, "rms_displacement_along_one_axis_at_298_K_Å": {"Hf": 0.108, "P": 0.106, "S": 0.128}, "rms_displacement_along_one_axis_at_0_K_Å": {"Hf": 0.037, "P": 0.048, "S": 0.058}, "rms_displacement_by_axis_at_298_K_Å": {"Hf": {"c": 0.09, "perpendicular to c": 0.116}, "P": {"c": 0.091, "perpendicular to c": 0.113}, "S": {"c": 0.118, "perpendicular to c": 0.133}}}, "structure": {"cell": {"a": 6.779, "c": 9.53}, "sites": [["Hf", "2e", 0, 0, 0.25], ["P", "4j", 0.0545, 0.3421, 0], ["S", "4j", 0.1816, 0.8424, 0], ["S", "8k", 0.2057, 0.3045, 0.1798]], "relaxed_in": "r²SCAN", "starting_structure": "a guess, made by putting other elements into another crystal's structure, and relaxing or resizing it with learned potentials"}, "ground_state": {"method": "r²SCAN", "program": "dft", "energy_above_hull_meV_per_atom": 25, "magnetic_order": "none"}, "notes_on_the_results": {"notes": ["The optical frequencies at Γ are without the shift of the longitudinal modes, which takes none above the highest.", "The zone's boundary is listed only where a wave doubles the cell. The softest mode there has 49% of its kinetic energy on Hf, 40% on S and 10% on P, and moves the atoms mostly perpendicular to c.", "The remaining notes are on the crystal's structure and ground state.", "The crystal lies 25 meV per atom above another structure of this formula, one from the Materials Project in space group Fdd2."]}, "run_times": {"this_property": ["r²SCAN single point (18 atoms, 64 k-points): 34 s on 4 vCPUs (Intel Xeon).", "r²SCAN single point, 69 runs: from 11 s (18 atoms, 64 k-points) to 63 s (36 atoms, 32 k-points) on 16 vCPUs (Intel Xeon), summing to 41 min.", "r²SCAN DFPT permittivity and Born charges with their ground state (18 atoms, 36 k-points, further k-points of its own for the field's response): 24 s on 16 vCPUs (Intel Xeon).", "phonopy, phonon spectrum and thermal properties from given force constants (18 atoms): 4 s on 4 vCPUs (AMD EPYC).", "phonopy, phonon density of states from given force constants (18 atoms): 2 s on 4 vCPUs (AMD EPYC).", "phonopy, phonon dispersion from given force constants (18 atoms): 2 s on 4 vCPUs (AMD EPYC).", "Together these used 11 vCPU-hours."]}}